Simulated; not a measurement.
{"formula": "Y3In2Ga3O12", "space_group": "Ia-3d", "property": "electric field gradients and quadrupole couplings", "method": {"name": "r²SCAN", "program": "dft", "known_error": "In our tests on 74 crystals, 83 quadrupole couplings of various elements lay typically 10% from the measured ones, and within 25% four times in five, though small ones can be far off."}, "notes": ["The gradients are for atoms at rest. Vzz is the tensor's principal value of largest size. A coupling is the size of eQVzz/h, for the isotope's tabulated quadrupole moment Q (Stone, IAEA, INDC(NDS)-0833, 2021).", "Spin–orbit coupling is left out, which can move the gradients at and beside In. In our tests it moved some heavy elements' by next to nothing, and Bi's in Bi₂Se₃ by over half.", "The remaining notes are on the crystal's structure and ground state.", "The gap in r²SCAN is typically 20 to 30% too narrow, by our tests."], "values": {"sites": {"Y": {"Vzz_1e21_V_per_m2": -4.23, "asymmetry": 0.57}, "In": {"Vzz_1e21_V_per_m2": -3.41, "asymmetry": 0.0, "isotope": "115In", "quadrupole_coupling_size_MHz": 63.6, "highest_NQR_line_MHz": 10.6}, "Ga": {"Vzz_1e21_V_per_m2": -4.88, "asymmetry": 0.0, "Vzz_axis": "along ⟨100⟩", "isotope": "69Ga", "quadrupole_coupling_size_MHz": 20.2, "highest_NQR_line_MHz": 10.1}, "O": {"Vzz_1e21_V_per_m2": 5.61, "asymmetry": 0.55, "isotope": "17O", "quadrupole_coupling_size_MHz": 3.47, "highest_NQR_line_MHz": 0.99}}}, "structure": {"cell": {"a": 12.585}, "sites": [["Y", "24c", 0.125, 0, 0.25], ["In", "16a", 0, 0, 0], ["Ga", "24d", 0.375, 0, 0.25], ["O", "96h", 0.0281, 0.0605, 0.6573]], "relaxed_in": "r²SCAN", "starting_structure": "a calculated one from the Materials Project"}, "ground_state": {"method": "r²SCAN", "program": "dft", "energy_above_hull_meV_per_atom": 0, "magnetic_order": "none"}, "notes_on_the_results": {"notes": ["Among the atoms of Ga, Vzz lies along 3 different directions.", "By Löwdin's projections, Ga's p orbital along the axis of Vzz holds 0.46 electrons, and the two across it 0.42 each on average. These counts move charge from anions to cations, so they compare only between sites with like neighbours, and to about 0.03 electron. In our tests an imbalance of under 0.2 electron followed the gradient poorly."]}, "run_times": {"this_property": ["r²SCAN single point with electric field gradients (80 atoms, 4×4×4 k-mesh): 29 s on 16 vCPUs (Intel Xeon).", "r²SCAN single point (80 atoms, 4×4×4 k-mesh): 56 s on 16 vCPUs (Intel Xeon).", "Together these used 23 vCPU-minutes."]}}